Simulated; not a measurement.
{"formula": "Li5Ni3Mn2O10", "space_group": "P-1", "property": "refractive index and optical absorption", "method": {"name": "r²SCAN+U by independent particles, moved to HSE06's gap, without excitons, local fields, phonons or spin–orbit coupling", "program": "dft", "known_error": "We have no test on magnets, and in our tests on 54 other crystals with direct gaps over 1.2 eV, it missed the refractive index measured below the gap by 3% on average."}, "notes": ["The onsets share the error of HSE06's gap. In our tests on 44 magnetic insulators of 3d metals, HSE06 missed the measured gap, mostly an edge of absorption, by 0.7 eV on average, and was usually too wide.", "The remaining notes are on the crystal's structure and ground state.", "In our tests on oxides, the gap in r²SCAN with a U missed measured ones by 0.5 eV on average, and was about as often too wide as too narrow.", "r²SCAN+U can choose the wrong magnetic order, or give one to a crystal that really has none."], "caution": "Some of these results are doubtful; see the notes after them.", "values": {"refractive_index_at_long_wavelengths": 2.63, "electronic_permittivity": 7.13, "refractive_index_at_589_nm": 1.81, "refractive_index_at_589_nm_by_polarisation": {"at 37° from a": 0.71, "at 34° from b": 2.32, "at 45° from c": 2.42}, "birefringence_at_long_wavelengths": 0.975, "birefringence_at_589_nm": 1.716, "abbe_number": null, "onset_of_direct_absorption_at_1_per_μm_eV": 1.67, "onset_above_band_gap_eV": 0.02, "onset_of_direct_absorption_at_10_per_μm_eV": 1.72, "direct_absorption_at_589_nm_per_μm": 29, "efficiency_of_an_ideal_solar_cell_0.5_μm_thick_by_direct_absorption_percent": 28.9}, "structure": {"cell": {"a": 5.008, "b": 5.02, "c": 7.561, "alpha": 109, "beta": 101.34, "gamma": 100.74}, "sites": [["Li", "1a", 0, 0, 0], ["Li", "2i", 0.1074, 0.2122, 0.7155], ["Li", "2i", 0.2834, 0.5941, 0.0959], ["Ni", "1f", 0.5, 0, 0.5], ["Ni", "2i", 0.1951, 0.3937, 0.3964], ["Mn", "2i", 0.3996, 0.8002, 0.8055], ["O", "2i", 0.0712, 0.6142, 0.8428], ["O", "2i", 0.1793, 0.8089, 0.5664], ["O", "2i", 0.2803, 0.0102, 0.2651], ["O", "2i", 0.3686, 0.1759, 0.9586], ["O", "2i", 0.4498, 0.4262, 0.6581]], "relaxed_in": "r²SCAN+U (U = 2.4 eV on Ni and 1.7 eV on Mn)", "starting_structure": "a calculated one from the Materials Project"}, "ground_state": {"method": "r²SCAN+U", "program": "dft", "energy_above_hull_meV_per_atom": 20, "magnetic_order": "antiferromagnetic"}, "notes_on_the_results": {"notes": ["Every transition is moved up by 0.99 eV, which makes the least direct gap 1.67 eV, as in HSE06. The band gap in HSE06 is 1.65 eV, and without phonons nothing is absorbed between the two.", "The transition across r²SCAN+U's least direct gap is weak: its Kane energy 2|p|²/m is 0.13 eV, as a mean over polarisations. No transition at that point up to 3.0 eV higher has a mean Kane energy of 1 eV. But absorption is strong just above that gap, so the transition across the least direct gap doesn't describe the edge.", "Some polarisation reaches 1 per μm at 1.67 eV, and at 1.75 eV all of them do, a spread of 0.08 eV. The first polarisation lies at 39° from a and the last at 32° from b, 89° apart.", "Up to 9 eV, the mean ε₂, smoothed by 0.1 eV, has peaks of 18 at 1.8 eV, 5.5 at 4.5 eV and 5.2 at 6.6 eV.", "Light of 589 nm lies above the direct gap, so the index there is the real part of a complex one, which we haven't tested and which can change fast with the wavelength. The mean index doesn't rise from 656 nm to 486, where it is 3.20 and 1.85, so it has no Abbe number.", "The mean indices, the absorption, its onsets and the efficiency are from n and k averaged over the three principal polarisations, whose permittivities are the eigenvalues of the complex tensor. The electronic permittivity is the mean of those eigenvalues in the static limit, and so needn't be the mean index squared. At 589 nm the three polarisations have indices of 0.71, 2.32 and 2.41, and coefficients 4πk/λ of 79, 4.4 and 2.9 per μm. The principal polarisations aren't all linear here, so their indices differ from those of linear ones, which give the birefringence. The onsets that are given for single polarisations are for linear ones, which needn't be these. Where the polarisations differ much, a real film or powder can be far from their mean, depending on its grains' size and orientation. For the first polarisation, ε₁ is negative, and a flat face would reflect 83% of the light, so the coefficient says how fast light dies away inside the crystal, and not how much of a beam is absorbed. Strong transitions at lower photon energies push at least one polarisation's ε₁ near or below zero there. Local fields and those transitions' lifetimes would move and weaken that resonance, so the values at this wavelength are only rough.", "Sunlight (AM1.5G) offers 24.1 mA/cm² above the band gap of 1.65 eV, of which a film 500 nm thick on a mirror, with no reflection at its front, absorbs 23.3. With only the radiative loss of a perfect absorber with that gap, a film's efficiency would be 28.9%. That is as uncertain as the absorption near the edge.", "The shift exceeds the gap that it corrects, so the strength of the absorption near the edge is uncertain. Where that absorption is strong, the index is uncertain too, even at long wavelengths. In a magnet one shift for all transitions is crude, and those within an ion's own shell, which colour many such crystals, are missing."]}, "run_times": {"this_property": ["HSE06 single point with band energies (40 atoms, 24 k-points, bands at 9 k-points, spin-polarised): 2.9 min on 16 vCPUs (AMD EPYC).", "r²SCAN+U single point with independent-particle optics (40 atoms, 150 k-points, 298 bands, k·p interpolation between the k-points, spin-polarised): 5.5 min on 16 vCPUs (Intel Xeon).", "r²SCAN+U single point with independent-particle optics (40 atoms, 150 k-points, 1 k-point for the optics, 97 empty bands, spin-polarised): 6.5 min on 16 vCPUs (Intel Xeon).", "Together these used 3.9 vCPU-hours."]}}